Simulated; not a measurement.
{"formula": "ScZr4Ni5Sn5", "space_group": "R3m", "property": "plasma frequency and Fermi velocity", "method": {"name": "r²SCAN", "program": "The DFT code and BoltzTraP2 26.3.1", "known_error": "In our tests on 28 metals, its plasma frequencies missed the measured ones by 13% in the median and were mostly too high, most of all in the magnets Fe and FeSn, at 1.7 and 2.6 times the measured."}, "notes": ["BoltzTraP2 interpolated the bands from 512 irreducible k-points. The sums over the Fermi surface are at 300 K, without spin–orbit coupling. The plasma frequency is Drude's, unscreened. All electrons are taken to have one mean free path λ, which isn't calculated. Correlations that make electrons heavier are left out."], "values": {"plasma_frequency_eV": 1.38, "rms_fermi_velocity_1e5_m_per_s": 2.12, "resistivity_times_mean_free_path_1e-16_ohm_m2": 57.2, "lowest_plasma_frequency_eV": 0.91, "highest_plasma_frequency_eV": 1.56, "resistivity_times_mean_free_path_along_best_axis_1e-16_ohm_m2": 44.7, "resistivity_times_mean_free_path_along_worst_axis_1e-16_ohm_m2": 129}, "structure": {"cell": {"a": 4.325, "c": 53.046}, "sites": [["Sc", "3a", 0, 0, 0], ["Zr", "3a", 0, 0, 0.1993], ["Zr", "3a", 0, 0, 0.3993], ["Zr", "3a", 0, 0, 0.5991], ["Zr", "3a", 0, 0, 0.7994], ["Ni", "3a", 0, 0, 0.0501], ["Ni", "3a", 0, 0, 0.2493], ["Ni", "3a", 0, 0, 0.4497], ["Ni", "3a", 0, 0, 0.6486], ["Ni", "3a", 0, 0, 0.8494], ["Sn", "3a", 0, 0, 0.0997], ["Sn", "3a", 0, 0, 0.2995], ["Sn", "3a", 0, 0, 0.4995], ["Sn", "3a", 0, 0, 0.6992], ["Sn", "3a", 0, 0, 0.8993]], "relaxed_in": "r²SCAN", "starting_structure": "a calculated one from the Materials Project"}, "ground_state": {"method": "r²SCAN", "program": "dft", "energy_above_hull_meV_per_atom": 5, "magnetic_order": "none"}, "notes_on_the_results": {"notes": ["The plasma frequency is 1.56 eV in the ab plane and 0.91 along c, with a root mean square of 1.38. On their own k-mesh, these sums have 0.31 states per eV and atom at the Fermi level.", "The resistivity times λ is 44.7 × 10⁻¹⁶ Ω m² in the ab plane and 129 along c, with a harmonic mean of 57.2."]}, "run_times": {"this_property": ["r²SCAN single point with band energies, 7 runs (15 atoms, 196 k-points): from 9 s (bands at 33 k-points) to 1.9 min (bands at 320 k-points) on 16 vCPUs, summing to 7.8 min.", "BoltzTraP2, band interpolation and Boltzmann transport, 4 runs (15 atoms): from 4 s (11 bands, 33 irreducible k-points) to 7 s (12 bands, 512 irreducible k-points) on 4 vCPUs (AMD EPYC), summing to 20 s.", "Together these used 2.1 vCPU-hours."]}}